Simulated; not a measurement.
{"formula": "Pt3Ge", "space_group": "C2/m", "property": "surface energy and work function", "of": {"face": "(0 0 1)", "termination": "half a plane of Pt, with Ge at 0.23 Å beneath it as cut"}, "method": {"name": "r²SCAN on a slab", "program": "dft", "known_error": "In our r²SCAN tests, work functions were 0.2 eV too low on average and up to 0.7 (37 faces of 16 crystals), and five elements' mean surface energies within 21% of measurement; compounds' are untested."}, "notes": ["The surface stress is rough: in our test on one face of a metal, it went from 0.8 to 1.9 N/m with the mesh and the thickness.", "The cut leaves half of one plane on each side, and a face that ends in a whole plane can have very different values.", "The slab is bare and stoichiometric. A learned potential (PET-OMat) chose its cut and starting positions, from which r²SCAN relaxed it. A reconstruction may have been missed, and no other thickness was tried.", "The values leave out spin–orbit coupling."], "caution": "Some of these results are doubtful; see the notes after them.", "structure": {"cell": {"a": 7.864, "b": 7.893, "c": 5.478, "beta": 133.67}, "sites": [["Pt", "4g", 0, 0.1946, 0], ["Pt", "4h", 0, 0.2675, 0.5], ["Pt", "4i", 0.2789, 0, 0.6147], ["Ge", "4i", 0.2775, 0, 0.0572]], "relaxed_in": "r²SCAN", "starting_structure": "a calculated one from the Alexandria database", "slab": {"atoms": 48, "thickness_A": 11.9, "surface_cell": {"a": 7.89, "b": 7.86, "gamma": 90.0}}}, "values": {"surface_energy_J_per_m2": 1.72, "work_function_eV": 4.89, "tensile_surface_stress_averaged_over_directions_N_per_m": 1.7, "outer_atoms_move_out_from_slab_middle_A": {"Pt": -0.38}}, "ground_state": {"method": "r²SCAN", "program": "dft", "energy_above_hull_meV_per_atom": 3, "magnetic_order": "none"}, "notes_on_the_results": {"notes": ["The cut breaks 25.8 Pt–Ge (2.43 to 3.06 Å) and 25.8 Pt–Pt (2.80 to 2.88 Å) bonds per nm², besides 6.4 Pt–Ge (3.12 Å) contacts, for the two new faces together.", "Another cut of this face gives 1.7 J/m², as the mean of its two sides.", "Another cut of this face, which the learned potential puts about as low or lower, wasn't calculated to the end or failed a check.", "The remaining notes are on the crystal's structure and ground state.", "Spin–orbit coupling takes the ground state's density of states at the Fermi level from 0.18 to 0.13 per eV per atom."]}, "run_times": {"this_property": ["The learned potential PET-OMat, first guess at the structure, which DFT may not use (8 atoms): 9 s on 4 vCPUs (AMD EPYC).", "The learned potential PET-OMat, screening and relaxations of candidate slabs, 3 runs (at most 112 atoms): from 35 s (1 face) to 3.1 min (12 faces) on 16 vCPUs, summing to 4.8 min.", "r²SCAN relaxation in a fixed cell, 7 runs (cell with vacuum): from 38 s (24 atoms, 49 k-points, 5 steps) to 3.4 min (48 atoms, 25 k-points, 15 steps) on 16 vCPUs (AMD EPYC), summing to 8.7 min.", "r²SCAN single point, 10 runs: from 24 s (8 atoms, 1,500 k-points) to 78 s (48 atoms, 49 k-points, cell with vacuum) on 16 vCPUs, summing to 8.1 min.", "Together these used 5.8 vCPU-hours.", "These runs were for 7 cuts of its faces together."]}}